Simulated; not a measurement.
{"formula": "YbMn4Al8", "space_group": "I4/mmm", "property": "magnetic ground state among collinear orders", "method": {"name": "r²SCAN", "program": "dft", "known_error": "On metals of V to Ni other than oxides and halides in our tests, it told rightly whether a magnet has a net moment or is an antiferromagnet in 82 of 96, made strong magnets' net moments 14% too large on average, and gave moments to 13 of 22 that have no magnetic order."}, "notes": ["The moments are spins alone, and a site's is that within a sphere whose radius is about 0.4 of its atom's shortest bond.", "The values with spin–orbit coupling rest on a further run, with no atom moved and the spins started along c. All the others leave it out.", "r²SCAN binds trivalent Yb too weakly, by about 0.6 eV for each Yb atom beyond its usual error, and divalent YbCl₂ by 0.4, in our tests against measurement. It also puts Yb's filled 4f levels too high, which narrows the gap of a compound of divalent Yb or closes it.", "r²SCAN can give a metal moments that are too large, or that the real one lacks, and can choose the wrong order."], "caution": "Some of these results are doubtful; see the notes after them.", "values": {"magnetic_order": "antiferromagnetic", "kind_of_order_is_decided_in_this_method": true, "net_moment_μB_per_formula_unit": 0.0, "site_moments_μB": {"Mn": [2.78, -2.78]}, "with_spin_orbit": {"sizes_of_spin_moments_μB": {"Mn": 2.78}}, "without_it_on_the_same_k_points": {"sizes_of_spin_moments_μB": {"Mn": 2.79}}, "list_of_orders": [{"order": "the ground state's order (spins opposed in all of the Mn–Mn pairs at 2.60 Å, all at 4.41 Å and none at 5.21 Å)", "energy_meV_per_magnetic_atom": -6.1}, {"order": "spins opposed in half of the Mn–Mn pairs at 2.60 Å, half at 4.41 Å and all at 5.21 Å", "energy_meV_per_magnetic_atom": -0.6}, {"order": "parallel spins", "energy_meV_per_magnetic_atom": 0}, {"order": "spins opposed in none of the Mn–Mn pairs at 2.60 Å, 1/4 at 4.41 Å and none at 5.21 Å", "energy_meV_per_magnetic_atom": 26}]}, "structure": {"cell": {"a": 8.892, "c": 5.09}, "sites": [["Yb", "2a", 0, 0, 0], ["Mn", "8f", 0.25, 0.25, 0.25], ["Al", "8i", 0.3414, 0, 0], ["Al", "8j", 0.2789, 0.5, 0]], "relaxed_in": "r²SCAN", "starting_structure": "a calculated one from the Materials Project"}, "ground_state": {"method": "r²SCAN", "program": "dft", "energy_above_hull_meV_per_atom": 1}, "notes_on_the_results": {"notes": ["By their coarse meshes of k-points, the list's energies can be several meV off.", "Spins are opposed in all of the Mn–Mn pairs at 2.54 Å. The spins form alternating (111) layers, 2.0 Å apart.", "This is the lowest state found from 12 collinear starts. The list's distances and energies, per Mn, are from rougher runs with fewer k-points, on the structure relaxed from parallel spins. With the two compared states relaxed and with the full k-points, this state lies 24 meV per Mn below parallel spins. The list leaves out further states, from +39 up.", "By our own fit to the orders' energies, the couplings compete. So a non-collinear order, which this search leaves out, is likely to be lower.", "This order ends lower than in the list, after a relaxation that strains the crystal by up to 2.3%.", "Spin–orbit coupling takes the ground state's density of states at the Fermi level from 0.56 to 0.77 per eV per atom. So large a change may come from a sharp peak, and is then unreliable."]}}